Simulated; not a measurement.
{"formula": "Tl2Mn2SnS6", "space_group": "C2/m", "property": "relaxed structure and formation energy", "method": {"name": "r²SCAN", "program": "our DFT code", "known_error": "On magnetic metals in our tests, it missed measured formation enthalpies by 0.08 eV per atom and volumes by 2% on average. Its competing phases and elements may have used any of our builds. Put on one zero, their energies agreed within 0.13 meV per atom in nine of ten, but about one magnetic run in fifty ended in another state."}, "notes": ["A learned potential took the relaxation's first steps, and DFT finished it. No distortion of lower symmetry was looked for, except any that an order of spins or orbitals brings, so the crystal may be unstable against one.", "The values with spin–orbit coupling rest on a further run, with no atom moved and the spins started along c. All the others leave it out. In our tests on six compounds, our DFT code and VASP differed by 0.01 eV per atom on average in the coupling's effect on the formation energy.", "The hull is built from a list of measured and predicted phases of these elements, in the same method. Most of those were relaxed by a learned potential and then loosely by DFT, which in a few left the potential's cell as it was.", "In our tests the cohesive energies of 22 transition metals missed by 0.4 eV per atom on average, and a compound carries its elements' errors in proportion.", "Without spin–orbit coupling, which lowers free atoms of Tl, Pb, Bi and Po, the cohesive energy is too high.", "The states at the Fermi level are averaged over about 0.1 eV.", "A label such as S1 counts that element's sites, in the structure's order.", "Our list of phases has no other structure of this formula, so none was compared.", "Without a U, r²SCAN can turn an insulating sulfide or selenide with moments into a metal, as r²SCAN did GaV₄S₈ in our tests, though most such metals had no gap in HSE06 either.", "r²SCAN can give a metal moments that are too large, or that the real one lacks, and can choose the wrong order."], "values": {"formation_energy_eV_per_atom": -0.669, "energy_above_hull_meV_per_atom": 27, "cohesive_energy_eV_per_atom": 3.54, "band_gap_eV": 0.0, "states_at_fermi_level_per_eV_per_atom": 0.35, "unenhanced_sommerfeld_coefficient_mJ_per_K2_per_mol_of_atoms": 0.81, "density_g_per_cm3": 5.35, "volume_Å3_per_atom": 23.42, "magnetic_order": "ferromagnetic", "kind_of_order_is_decided_in_this_method": true, "net_moment_μB_per_formula_unit": 8.0, "formation_energy_with_spin_orbit_eV_per_atom": -0.642, "band_gap_with_spin_orbit_eV": 0.0, "states_at_fermi_level_with_spin_orbit_per_eV_per_atom": 0.34, "dimensions_of_bonding": 3, "is_polar": false, "nearest_neighbours_Å": {"Mn–S": 2.44, "Sn–S": 2.54, "Tl–S": 3.16}, "neighbours": {"Tl": "6 S (2 at 3.16, 2 at 3.18 and 2 at 3.20 Å) and 3 Tl (1 at 3.58 and 2 at 3.66 Å)", "Mn": "6 S (2 at 2.44, 2 at 2.50 and 2 at 2.51 Å) [MnS₆ octahedron, angles 85 to 93°]", "Sn": "6 S (2 at 2.54 and 4 at 2.57 Å) [SnS₆ octahedron, angles 86 to 94°]", "S1": "2 Mn at 2.51 Å, 1 Sn at 2.54 Å and 2 Tl at 3.20 Å", "S2": "2 Mn at 2.44 and 2.50 Å, 1 Sn at 2.57 Å and 2 Tl at 3.16 and 3.18 Å"}, "shortest_distances_of_other_pairs_Å": {"Mn–Mn": 3.61, "Mn–Sn": 3.63}, "lowest_mixture_of_other_formulas": [{"formula": "Tl2SnS3", "space_group": "Pnma", "share_of_atoms": 0.545, "formation_energy_eV_per_atom": -0.513, "structure_is_from": "our own calculations"}, {"formula": "MnS2", "space_group": "P-3m1", "share_of_atoms": 0.273, "formation_energy_eV_per_atom": -0.782, "structure_is_by_analogy": true}, {"formula": "MnS", "space_group": "F-43m", "share_of_atoms": 0.182, "formation_energy_eV_per_atom": -1.12, "structure_is_from": "the Materials Project"}], "energy_above_that_mixture_meV_per_atom": 27}, "structure": {"cell": {"a": 6.243, "b": 10.978, "c": 7.759, "beta": 104.38}, "sites": [["Tl", "4g", 0, 0.1631, 0], ["Mn", "4h", 0, 0.3321, 0.5], ["Sn", "2c", 0, 0, 0.5], ["S", "4i", 0.285, 0, 0.3157], ["S", "8j", 0.2332, 0.1709, 0.6821]], "relaxed_in": "r²SCAN", "before_relaxation": {"source": "a calculated one from the Alexandria database", "space_group": "C2/m", "cell": {"a": 6.29, "b": 10.91, "c": 7.705, "beta": 103.9}, "sites": [["Tl", "4g", 0, 0.1593, 0], ["Mn", "4h", 0, 0.3331, 0.5], ["Sn", "2c", 0, 0, 0.5], ["S", "4i", 0.3141, 0, 0.3236], ["S", "8j", 0.2325, 0.1825, 0.678]]}}, "notes_on_the_results": {"notes": ["Through its 6 S, Tl shares edges with 3 Tl, 4 Mn and 2 Sn, and corners with 4 Mn and 2 Sn. Through its 6 S, Mn shares edges with 4 Tl, 3 Mn and 3 Sn, and corners with 4 Tl. Through its 6 S, Sn shares edges with 4 Tl and 6 Mn, and corners with 4 Tl.", "The formation energy is relative to hcp Tl, antiferromagnetic δ-Mn (lower in r²SCAN than its usual form), grey Sn and orthorhombic S₈.", "The Tl₂SnS₃ in the mixture lies 11 meV per atom below a measured form, which is in space group C2/m (COD 1540278).", "The MnS in the mixture lies 45 meV per atom below its usual form, which is in space group Fm-3m (COD 9008675)."]}, "run_times": {"relaxation_and_ground_state": ["The learned potential PET-OMat, first guess at the structure, which DFT may not use (11 atoms): 9 s on 4 vCPUs (AMD EPYC).", "Our DFT code, r²SCAN single point (11 atoms, 45 k-points, spin-polarised): 18 s on 4 vCPUs (Intel Xeon).", "Our DFT code, r²SCAN single point, 15 runs (spin-polarised, light settings): from 9 s (11 atoms, 120 k-points) to 29 s (44 atoms, 36 k-points) on 16 vCPUs (Intel Xeon), summing to 4.3 min.", "Our DFT code, r²SCAN relaxation, 7 runs (spin-polarised): from 39 s (11 atoms, 480 k-points, 2 steps) to 3.6 min (44 atoms, 120 k-points, 5 steps) on 16 vCPUs (Intel Xeon), summing to 9.2 min.", "Our DFT code, r²SCAN single point with band energies, 3 runs (11 atoms, 480 k-points, spin-polarised): from 33 s (bands at 17 k-points) to 93 s (bands at 272 k-points) on 16 vCPUs (Intel Xeon), summing to 2.8 min.", "Our DFT code, r²SCAN single point with density of states (11 atoms, 81 k-points, 648-point k-mesh for the density of states, spin-polarised): 19 s on 16 vCPUs (Intel Xeon).", "Our DFT code, r²SCAN+SOC single point with density of states (11 atoms, 81 k-points, 648-point k-mesh for the density of states): 86 s on 16 vCPUs (Intel Xeon).", "Together these used 4.8 vCPU-hours."]}}